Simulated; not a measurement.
{"formula": "Sc3Pd2Ag3", "space_group": "P-62m", "property": "plasma frequency and Fermi velocity", "method": {"name": "r²SCAN", "program": "The DFT code and BoltzTraP2 26.3.1", "known_error": "In our tests on 28 metals, its plasma frequencies missed the measured ones by 13% in the median and were mostly too high, most of all in the magnets Fe and FeSn, at 1.7 and 2.6 times the measured."}, "notes": ["BoltzTraP2 interpolated the bands from 132 irreducible k-points. The sums over the Fermi surface are at 300 K, without spin–orbit coupling. The plasma frequency is Drude's, unscreened. All electrons are taken to have one mean free path λ, which isn't calculated. Correlations that make electrons heavier are left out."], "structure": {"cell": {"a": 7.266, "c": 3.282}, "sites": [["Sc", "3f", 0.4141, 0, 0], ["Pd", "2d", "1/3", "2/3", 0.5], ["Ag", "3g", 0.773, 0, 0.5]], "relaxed_in": "r²SCAN", "starting_structure": "a calculated one from the Alexandria database"}, "values": {"plasma_frequency_eV": 3.62, "rms_fermi_velocity_1e5_m_per_s": 3.43, "resistivity_times_mean_free_path_1e-16_ohm_m2": 15.0, "lowest_plasma_frequency_eV": 3.47, "highest_plasma_frequency_eV": 3.89, "resistivity_times_mean_free_path_along_best_axis_1e-16_ohm_m2": 14.4, "resistivity_times_mean_free_path_along_worst_axis_1e-16_ohm_m2": 15.4}, "ground_state": {"method": "r²SCAN", "program": "dft", "energy_above_hull_meV_per_atom": 29, "magnetic_order": "none"}, "notes_on_the_results": {"notes": ["The plasma frequency is 3.47 eV in the ab plane and 3.89 along c, with a root mean square of 3.62. On their own k-mesh, these sums have 0.80 states per eV and atom at the Fermi level.", "The resistivity times λ is 15.4 × 10⁻¹⁶ Ω m² in the ab plane and 14.4 along c, with a harmonic mean of 15.0."]}, "run_times": {"this_property": ["r²SCAN single point with band energies, 2 runs (8 atoms, 432 k-points): 25 s (bands at 64 k-points) and 26 s (bands at 132 k-points) on 4 vCPUs (AMD EPYC).", "r²SCAN single point with band energies (8 atoms, 432 k-points, bands at 320 k-points): 17 s on 16 vCPUs (AMD EPYC).", "BoltzTraP2, band interpolation and Boltzmann transport, 2 runs (8 atoms, 5 bands): 7 s (132 irreducible k-points) and 8 s (64 irreducible k-points) on 4 vCPUs (AMD EPYC).", "Together these used 8.9 vCPU-minutes."]}}